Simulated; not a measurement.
{"formula": "Sr5AgAu2", "space_group": "I4/mcm", "property": "electric field gradients and quadrupole couplings", "method": {"name": "r²SCAN", "program": "dft", "known_error": "These runs use's own PAW data, which differ from the ground state's."}, "notes": ["The gradients are for atoms at rest. Vzz is the tensor's principal value of largest size. A coupling is the size of eQVzz/h, for the isotope's tabulated quadrupole moment Q (Stone, IAEA, INDC(NDS)-0833, 2021). A site's number counts its element's sites in the structure's order.", "Spin–orbit coupling is left out, which can move the gradients at and beside Au. In our tests it moved some heavy elements' by next to nothing, and Bi's in Bi₂Se₃ by over half."], "caution": "Some of these results are doubtful; see the notes after them.", "values": {"sites": {"Sr1": {"Vzz_1e21_V_per_m2": 3.14, "asymmetry": 0.0, "isotope": "87Sr", "quadrupole_coupling_size_MHz": 23.2, "highest_NQR_line_MHz": 3.86}, "Sr2": {"Vzz_1e21_V_per_m2": -0.52, "asymmetry": 0.07, "isotope": "87Sr", "quadrupole_coupling_size_MHz": 3.81, "highest_NQR_line_MHz": 0.635}, "Ag": {"Vzz_1e21_V_per_m2": -4.48, "asymmetry": 0.0}, "Au": {"Vzz_1e21_V_per_m2": -9.77, "asymmetry": 0.06, "Vzz_axis": "at right angles to c (towards a neighbouring Au)", "isotope": "197Au", "quadrupole_coupling_size_MHz": 129, "highest_NQR_line_MHz": 64.7}}}, "structure": {"cell": {"a": 8.361, "c": 15.738}, "sites": [["Sr", "4c", 0, 0, 0], ["Sr", "16l", 0.1688, 0.6688, 0.1402], ["Ag", "4a", 0, 0, 0.25], ["Au", "8h", 0.3743, 0.8743, 0]], "relaxed_in": "r²SCAN", "starting_structure": "a calculated one from the Alexandria database"}, "ground_state": {"method": "r²SCAN", "program": "dft", "energy_above_hull_meV_per_atom": 3, "magnetic_order": "none"}, "notes_on_the_results": {"notes": ["Among the atoms of Au, Vzz lies along 2 different directions.", "By Löwdin's projections in the DFT code, Au's d orbitals hold 9.69 electrons, and dxy + dx²−y² − (dxz + dyz)/2 − dz² is 0.00, with z along the axis of Vzz. These counts move charge from anions to cations, so they compare only between sites with like neighbours, and to about 0.03 electron. A positive imbalance makes Vzz more positive, but uneven p orbitals, which aren't counted, often outweigh it.", "The gradient at Au is less sure than the known error says. Those of linear gold(I) were 11 to 38% too small, and those of square-planar gold(III) up to 1.9 mm/s off, most of all where the measured one is near zero.", "At Sr1, Sr2 and Ag, a coarser mesh of k-points may change the gradient by up to a quarter, or by 0.04 × 10²¹ V/m² where it is small."]}, "run_times": {"this_property": ["r²SCAN single point with electric field gradients (16 atoms, 392 k-points): 3.4 min on 4 vCPUs (Intel Xeon).", "r²SCAN single point with electric field gradients on a coarser k-mesh as a check (16 atoms, 200 k-points): 56 s on 4 vCPUs (Intel Xeon).", "r²SCAN single point (16 atoms, 200 k-points): 16 s on 16 vCPUs (AMD EPYC).", "Together these used 22 vCPU-minutes."]}}